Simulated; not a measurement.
{"formula": "Mo3S4", "space_group": "P-1", "property": "surface energy and work function", "of": {"face": "(0 1 -1)", "termination": "S, with S at 0.14 Å and 2 S at 0.47 Å beneath it as cut"}, "method": {"name": "r²SCAN on a slab", "program": "dft", "known_error": "In our r²SCAN tests, work functions were 0.2 eV too low on average and up to 0.7 (37 faces of 16 crystals), and five elements' mean surface energies within 21% of measurement; compounds' are untested."}, "notes": ["Those differ slightly, which adds to the error of any difference between the runs, and can by itself fail a check.", "The surface stress is rough: in our test on one face of a metal, it went from 0.8 to 1.9 N/m with the mesh and the thickness.", "The cut breaks 9.2 Mo–S (2.56 to 2.64 Å) bonds per nm², for the two new faces together.", "The slab is bare and stoichiometric. A learned potential (PET-OMat) chose its cut and starting positions, from which r²SCAN relaxed it. A reconstruction may have been missed, and no other thickness was tried.", "The remaining notes are on the crystal's structure and ground state.", "The measured crystal that matches it was made under high pressure, and may be only metastable at normal pressure.", "A real form can lie above another if it is made at high pressure or temperature. DFT can also misrank two forms, as r²SCAN puts rutile above anatase, and hcp Co above bcc."], "caution": "The crystal's structure or ground state is in some doubt; see the notes after the results.", "values": {"surface_energy_J_per_m2": 0.5, "work_function_eV": 4.56, "tensile_surface_stress_averaged_over_directions_N_per_m": 1.5, "outer_atoms_move_out_from_slab_middle_A": {"S": 0.16}}, "structure": {"cell": {"a": 6.394, "b": 6.653, "c": 6.833, "alpha": 104.18, "beta": 117.53, "gamma": 103.95}, "sites": [["Mo", "2i", 0.0155, 0.0136, 0.3074], ["Mo", "2i", 0.2876, 0.5017, 0.0057], ["Mo", "2i", 0.4428, 0.9815, 0.6766], ["S", "2i", 0.0115, 0.705, 0.4301], ["S", "2i", 0.0579, 0.7689, 0.9769], ["S", "2i", 0.4475, 0.2143, 0.0324], ["S", "2i", 0.4622, 0.2788, 0.5464]], "relaxed_in": "r²SCAN", "starting_structure": "a measured one from the Crystallography Open Database", "slab": {"atoms": 56, "thickness_A": 10.5, "surface_cell": {"a": 8.29, "b": 10.51, "gamma": 95.1}}}, "ground_state": {"method": "r²SCAN", "program": "dft", "energy_above_hull_meV_per_atom": 74, "magnetic_order": "antiferromagnetic"}, "notes_on_the_results": {"notes": ["The slab loses the crystal's weak moments, of up to 0.28 μB, so its energy is counted from the crystal without them. A run of one of its faces passed through a lower state, so a slab with moments may be lower.", "The remaining notes are on the crystal's structure and ground state.", "Another structure of this formula, a measured one (COD 1539033) in space group R-3, lies 23 meV per atom below the crystal.", "DFT often gives a metal weak moments that the real one lacks, so this one's may not be real."]}, "run_times": {"this_property": ["The learned potential PET-OMat, first guess at the structure, which DFT may not use (28 atoms): 10 s on 4 vCPUs (AMD EPYC).", "The learned potential PET-OMat, screening and relaxations of candidate slabs, 4 runs: from 57 s (at most 96 atoms, 1 face) to 3.0 min (at most 148 atoms, 5 faces) on 16 vCPUs (AMD EPYC), summing to 7.5 min.", "r²SCAN relaxation in a fixed cell, 2 runs (56 atoms, 20 k-points, spin-polarised, cell with vacuum, 6 steps): 20 to 21 min each on 16 vCPUs.", "r²SCAN relaxation in a fixed cell (56 atoms, 24 k-points, spin-polarised, cell with vacuum, 9 steps): 3.9 h on 32 vCPUs (Intel Xeon).", "r²SCAN single point, 8 runs: from 53 s (56 atoms, 42 k-points, cell with vacuum) to 6.0 min (56 atoms, 40 k-points, spin-polarised, cell with vacuum) on 16 vCPUs (AMD EPYC), summing to 19 min.", "r²SCAN relaxation in a fixed cell, with its SCF unconverged (56 atoms, 24 k-points, spin-polarised, cell with vacuum): 51 min on 16 vCPUs (AMD EPYC).", "r²SCAN relaxation in a fixed cell, 3 runs (56 atoms, 24 k-points, spin-polarised, cell with vacuum): from 4.7 min (13 steps) to 6.1 min (11 steps) on 16 vCPUs, summing to 16 min.", "Together these used 159 vCPU-hours.", "These runs were for 4 cuts of its faces together."]}}